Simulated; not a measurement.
{"formula": "Cs3Rb2AgCl6", "space_group": "C2/m", "property": "spin–orbit splittings at the band edges", "method": {"name": "r²SCAN with spin–orbit coupling", "program": "dft", "known_error": "In our tests on 11 semiconductors with no atom heavier than tellurium, r²SCAN's split-off energies were typically 5% under the measured ones (in Carrier and Wei, arXiv:cond-mat/0403409), while its gaps are usually too narrow, and its spin splittings have had only one test against measurement (Sakano et al., arXiv:1205.3005)."}, "notes": ["The bands, and so the gap, were made self-consistent with spin–orbit coupling, with no atom moved.", "The crystal has an inversion, which with time reversal keeps every level twofold, so no band's spins are split.", "The remaining notes are on the crystal's structure and ground state.", "r²SCAN+rVV10 puts Cu's and Ag's filled d levels too high, so such a compound's gap is typically 1 to 2 eV too narrow, and can close."], "caution": "The crystal's structure or ground state is in some doubt; see the notes after the results.", "values": {"r²SCAN_gap_without_the_coupling_eV": 3.73, "r²SCAN_gap_with_the_coupling_eV": 3.7, "valence_top_at": "Γ", "conduction_bottom_at": "Γ", "valence_spin_splitting_meV": 0, "valence_spin_splitting_coefficient_α_eV_Å": 0, "conduction_spin_splitting_meV": 0, "conduction_spin_splitting_coefficient_α_eV_Å": 0}, "structure": {"cell": {"a": 7.991, "b": 13.648, "c": 8.069, "beta": 109.34}, "sites": [["Cs", "2a", 0, 0, 0], ["Cs", "4g", 0, 0.3234, 0], ["Rb", "4h", 0, 0.1636, 0.5], ["Ag", "2d", 0, 0.5, 0.5], ["Cl", "4i", 0.2678, 0, 0.7314], ["Cl", "8j", 0.2828, 0.1492, 0.291]], "relaxed_in": "r²SCAN+rVV10", "starting_structure": "a calculated one from the Alexandria database"}, "ground_state": {"method": "r²SCAN+rVV10", "program": "dft", "energy_above_hull_meV_per_atom": 73, "magnetic_order": "none"}, "notes_on_the_results": {"notes": ["Without the coupling, neither edge is a threefold level that lies clear of the other bands, so no split-off energy is given.", "The remaining notes are on the crystal's structure and ground state.", "The crystal's relaxation moved far from the starting structure."]}, "run_times": {"this_property": ["r²SCAN single point, 2 runs (12 atoms): 9 s (3×3×3 k-mesh) and 30 s (96 k-points) on 4 vCPUs (Intel Xeon).", "r²SCAN single point with band energies (12 atoms, 3×3×3 k-mesh, bands at 80 k-points): 10 s on 16 vCPUs (Intel Xeon).", "r²SCAN single point with band energies (12 atoms, 3×3×3 k-mesh, bands at 5 k-points): 15 s on 4 vCPUs (Intel Xeon).", "r²SCAN+SOC single point with band energies (12 atoms, 3×3×3 k-mesh, with a search for the band edges over many further k-points): 22 s on 16 vCPUs (Intel Xeon).", "Together these used 12 vCPU-minutes."]}}